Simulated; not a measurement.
{"formula": "V4O7F5", "space_group": "P1", "property": "Bader charges", "method": {"name": "r²SCAN+U (U = 1 eV on V), with Bader's analysis of the density", "program": "our DFT code", "known_error": "In our tests on over 100 crystals, our DFT code's and VASP's mean charges of an element differed by 0.01 e in the median, and by about 0.3 e at most, in perchlorates, where our DFT code's match a calculation with all the electrons."}, "notes": ["Sites are numbered by element in the order of the structure's list, and are given only where an element's atoms differ by 0.05 e or more.", "A Bader charge is not an oxidation state: in a salt it's usually smaller, and in an alloy it also counts how the atoms share the space.", "Our own script averages the atoms' charges, and gives any maximum of the density on a bond between two like atoms of a non-metal or metalloid to those atoms.", "The remaining notes are on the crystal's structure and ground state.", "r²SCAN+U can choose the wrong magnetic order, or give one to a crystal that really has none.", "A U can give moments to a compound with one d electron that really has none, as it does the metal SrVO₃, and VO₂, whose ions really pair."], "caution": "The crystal's structure or ground state is in some doubt; see the notes after the results.", "values": {"mean_charges_e": {"V": 2.36, "O": -0.86, "F": -0.69}, "charges_of_unlike_sites_e": {"V1": 2.38, "V2": 2.41, "V3": 2.38, "V4": 2.28, "O1": -0.83, "O2": -0.85, "O3": -0.86, "O4": -0.85, "O5": -0.86, "O6": -0.9, "O7": -0.84}, "mean_basin_volumes_Å3": {"V": 6.6, "O": 14.5, "F": 13.2}}, "structure": {"cell": {"a": 5.102, "b": 5.255, "c": 7.308, "alpha": 88.13, "beta": 89.84, "gamma": 89.44}, "sites": [["V", "1a", 0, 0, 0], ["V", "1a", 0.0431, 0.0632, 0.4907], ["V", "1a", 0.4906, 0.5094, 0.0579], ["V", "1a", 0.5643, 0.5344, 0.5609], ["O", "1a", 0.1273, 0.0307, 0.2793], ["O", "1a", 0.2579, 0.3226, 0.994], ["O", "1a", 0.4509, 0.5288, 0.278], ["O", "1a", 0.6231, 0.5319, 0.7777], ["O", "1a", 0.8256, 0.7551, 0.0652], ["O", "1a", 0.8435, 0.318, 0.4827], ["O", "1a", 0.9547, 0.0282, 0.781], ["F", "1a", 0.2466, 0.7461, 0.5709], ["F", "1a", 0.3318, 0.8268, 0.983], ["F", "1a", 0.342, 0.229, 0.576], ["F", "1a", 0.7543, 0.8327, 0.48], ["F", "1a", 0.7565, 0.2516, 0.0781]], "relaxed_in": "r²SCAN+U (U = 1 eV on V)", "starting_structure": "a calculated one from the Materials Project"}, "ground_state": {"method": "r²SCAN+U", "program": "our DFT code", "energy_above_hull_meV_per_atom": 40, "magnetic_order": "antiferromagnetic"}, "notes_on_the_results": {"notes": ["The remaining notes are on the crystal's structure and ground state.", "Another structure of this formula, one from the Materials Project in space group P1 too but with its atoms arranged differently, lies 29 meV per atom below the crystal."]}, "run_times": {"this_property": ["Our DFT code, r²SCAN+U single point with Bader charges (32 atoms, 96 k-points, spin-polarised): 4.3 min on 16 vCPUs (Intel Xeon)."]}}